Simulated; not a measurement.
{"formula": "Tl3BS3", "space_group": "P2_1/m", "property": "point defect", "of": {"defect": "B on S's site", "site_is_one_of": [["S", "2e", 0.3252, 0.25, 0.5713], ["S", "4f", 0.2497, 0.5881, 0.178]]}, "method": {"name": "HSE06 supercell at one k-point, with the atoms held where r²SCAN left them after a search in PBEsol, and corrected for its size", "program": "VASP 6.6.1, with our DFT code for the band gap and the permittivities, and pydefect 0.10.1 for the correction"}, "notes": ["Charges from +3 to −3 were calculated, in a supercell of 56 atoms whose images lie 11.9 Å apart. There, at one mean-value k-point, away from Γ, VASP relaxed 23 defect structures with PBEsol, and then, with r²SCAN, the best at each charge that the defect held. A relaxation stops, often at its first step in the second functional, once it is predicted to gain under 4 meV more in the first or 8 meV in the second, and that gain is counted. One that runs out of steps may have up to 50 meV left. The size correction (after Kumagai and Oba) uses a static permittivity of 22 to 26 by axis.", "The remaining notes are on the crystal's structure and ground state.", "The gap in r²SCAN is typically 20 to 30% too narrow, by our tests.", "With spin–orbit coupling a gap in r²SCAN is usually too narrow, so it needn't be nearer the real one than the gap without."], "caution": "Some of these results are doubtful; see the notes after them.", "values": {"host_band_gap_eV": 1.76, "stable_charges": null, "transition_levels": [{"charges": "+3/+1", "above_valence_band_eV": 0.48, "below_conduction_band_eV": 1.28}, {"charges": "+1/-1", "above_valence_band_eV": null, "below_conduction_band_eV": null}]}, "structure": {"cell": {"a": 5.581, "b": 9.807, "c": 6.716, "beta": 97.71}, "sites": [["Tl", "2e", 0.1675, 0.25, 0.0168], ["Tl", "4f", 0.2772, 0.5517, 0.6728], ["B", "2e", 0.6102, 0.25, 0.7393], ["S", "2e", 0.3252, 0.25, 0.5713], ["S", "4f", 0.2497, 0.5881, 0.178]], "relaxed_in": "r²SCAN", "starting_structure": "a measured one from the Crystallography Open Database"}, "ground_state": {"method": "r²SCAN", "program": "our DFT code", "energy_above_hull_meV_per_atom": 0, "magnetic_order": "none"}, "notes_on_the_results": {"notes": ["VASP then ran HSE06 on six of the defect's structures and on the perfect cell, with the atoms held. Those are the states that were stable in r²SCAN or might become so, and the hybrid hasn't tested any other charge. The valence-band top is the perfect cell's highest level, moved by r²SCAN's step from its k-point to the true top, and the gap of 1.8 eV is HSE06's by our DFT code. These values leave out spin–orbit coupling, which narrows the ground state's gap by 0.13 eV.", "As the Fermi level rises through the gap, the defect's charge seems to go from +3 to +1, then −1. (+3/+1) lies 0.48 eV above the valence-band top and 1.28 eV below the conduction-band bottom. It takes more than one electron at once (negative U), and there the charge +2 lies 0.19 eV higher. (+1/−1) isn't settled: at a charge of 0, the search for a trapped electron found only one that has at most a quarter of its orbital on any one atom, and whose depth this method can't give. Such a carrier can still be a small polaron that one atom shares with its neighbours. By r²SCAN or r²SCAN+rVV10, with the self-interaction taken out, most that we examined had over two thirds of their orbital on seven atoms. Whatever that state's energy, the charges +1 and −1 cross 1.29 eV above the valence-band top and 0.47 eV below the conduction-band bottom, so the donor level is at least that deep. The charge of −1 may not be stable at all, since the state at a charge of 0 may lie lower.", "Counting from the valence-band top, the study from r²SCAN's energies, in the same gap, has (+3/+1) at 0.33 eV; (+1/−1) unsettled at 1.23 eV; (−1/−2) at 1.71 eV. Not all of that study's levels are settled.", "At a charge of −1, it has 1 B at 1.58 Å, where S had 1 B at 1.82 Å, and lies 1.7 Å off the site, and one Tl atom has moved 1.4 Å towards the defect's site. At a charge of +1, it has 1 B at 1.62 Å and 1 S at 1.85 Å, where S had 1 B at 1.82 Å, and lies 1.8 Å off the site. At a charge of +3, it has 1 B at 1.62 Å, 1 S at 1.84 Å and 2 Tl at 2.29 to 2.35 Å, where S had 1 B at 1.82 Å, and lies 2.0 Å off the site, and one Tl atom has moved 1.8 Å towards the defect's site.", "It didn't settle on every site, so a lower one may have been missed.", "No charge more positive than +3 was calculated, though it may reach one, so a level may be missing. At a charge of +3 it has moved so far that it is really an interstitial beside a vacancy. Only the nearest neighbours are listed, so longer bonds may be left out."], "on_the_method": {"known_error": "This sort of defect wasn't checked systematically, but donors' levels deeper than 0.1 eV were 0.3 eV from measured ones on average, and anion vacancies' 0.5 eV."}}, "run_times": {"this_property": ["Our DFT code, r²SCAN single point (14 atoms, 36 k-points): 4 s on 4 vCPUs (AMD EPYC).", "Our DFT code, r²SCAN single point (14 atoms, 120 k-points): 9 s on 16 vCPUs (Intel Xeon).", "Our DFT code, HSE06 single point with band energies (14 atoms, 32 k-points, bands at 6 k-points): 3.9 min on 16 vCPUs (Intel Xeon).", "Our DFT code, r²SCAN single point with band energies (14 atoms, 72 k-points, bands at 4 k-points): 10 s on 4 vCPUs (AMD EPYC).", "Our DFT code, r²SCAN DFPT Γ-point phonons, permittivity and Born charges with their ground state (14 atoms, 40 k-points, further k-points of its own for the field's response): 85 s on 16 vCPUs (AMD EPYC).", "Our DFT code, r²SCAN DFPT Γ-point phonons with their ground state (14 atoms, 168 k-points): 70 s on 16 vCPUs (AMD EPYC).", "pydefect, finite-size charge corrections, 35 runs: 1 to 3 s each on 4 vCPUs (AMD EPYC), summing to 78 s.", "Its runs, timed or not, include those on the perfect crystal, and the semilocal search for the defect's structures."]}}